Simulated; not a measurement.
{"formula": "MnPt2Cu", "space_group": "I4/mmm", "property": "orbital make-up of the electronic states", "method": {"name": "r²SCAN, with Löwdin's projections of the states", "program": "our DFT code", "known_error": "In our tests on 61 crystals, our DFT code and VASP agreed within 0.05 eV on a centre and 1 point on a share nine times in ten, but another choice of orbitals often changes a share by 10 to 60% of itself, and typically moves a centre by 0.1 eV, or by 0.3 for an early metal's d and 0.7 for a metal's p."}, "notes": ["Our DFT code projects the states on free atoms' orbitals, made orthogonal by Löwdin's method, and our own script averages over energy, so counts and shares are approximate.", "A shell's centre is the mean energy of the middle 80% of its filled states, over all its element's atoms, and its marks are the means around their 10% and 90% points. Its count includes its share of the bonds, so a formally empty shell has one too.", "Energies are from the Fermi level, and states are counted down to −12 eV. A shell may have gaps between its marks, so its centre is a mean and needn't be a level. Weight in a distant band can pull a mark far out, and the centre too.", "Densities of states are of both spins, and are converged to about 5%, except beside narrow peaks and in dips. Those at the Fermi level are averaged over about 0.1 eV, so beside a steep edge they take in its tail.", "The rest of the states lies in shells that aren't named, such as most elements' outer s, or in no orbital, as between the atoms. Most metals' empty p shells aren't projected on, so their neighbours' counts and shares take in part of that weight.", "These states are calculated without spin–orbit coupling, which would split Pt 5d.", "The remaining notes are on the crystal's structure and ground state.", "A non-collinear magnetic order, of which none was calculated, may be lower.", "r²SCAN can give a metal moments that are too large, or that the real one lacks, and can choose the wrong order."], "structure": {"cell": {"a": 3.929, "c": 7.295}, "sites": [["Mn", "2a", 0, 0, 0], ["Pt", "4d", 0, 0.5, 0.25], ["Cu", "2b", 0, 0, 0.5]], "relaxed_in": "r²SCAN", "starting_structure": "a calculated one from the Alexandria database"}, "values": {"filled_shells": {"Mn 3d": {"electrons_per_atom": 5.5, "centre_eV": -2.98, "lower_mark_eV": -5.2, "upper_mark_eV": -1.1}, "Pt 5d": {"electrons_per_atom": 9.1, "centre_eV": -3.35, "lower_mark_eV": -5.6, "upper_mark_eV": -1.0}, "Cu 3d": {"electrons_per_atom": 9.8, "centre_eV": -2.41, "lower_mark_eV": -4.3, "upper_mark_eV": -1.1}}, "states_at_the_fermi_level_per_eV_per_atom": 0.38, "mean_states_per_eV_per_atom_in_ranges_from_the_fermi_level": {"−1.5 to 0 eV": 1.12, "−0.3 to 0 eV": 0.43, "0 to 0.3 eV": 0.35, "0 to 1.5 eV": 0.33}, "shares_at_the_fermi_level_percent": {"Pt 5d": 40, "Mn 3d": 17, "Cu 3d": 10, "the rest": 33}, "states_at_the_fermi_level_per_eV_per_atom_of_its_element": {"Mn 3d": 0.26, "Pt 5d": 0.31, "Cu 3d": 0.15}}, "ground_state": {"method": "r²SCAN", "program": "our DFT code", "energy_above_hull_meV_per_atom": 0, "magnetic_order": "antiferromagnetic"}, "notes_on_the_results": {"notes": ["Within 1.5 eV of the Fermi level the density of states, per eV and atom and averaged over about 0.1 eV, is highest (1.74) at the lower end of that range. Within 1.5 eV of the Fermi level it is lowest (0.26) at +0.95 eV."]}, "run_times": {"this_property": ["Our DFT code, r²SCAN single point with density of states (8 atoms, 10×10×10 k-mesh, 19×19×19 k-mesh for the density of states, spin-polarised): 84 s on 16 vCPUs (AMD EPYC)."]}}